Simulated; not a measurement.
{"fragment": "PF2", "formula": "PF2", "face": "NiAl(110)", "about": "Part of a network of reactions for the thermal atomic layer deposition of NiAl on itself. The slab was cut from the crystal at rev-vdW-DF2's lattice (a = 2.881 Å), and is 6.2 Å thick, with its lowest 50% of atoms held and Al and Ni outermost. In rev-vdW-DF2 it had the lowest surface energy of 8 endings of 5 low-index faces that aren't polar, each in its smallest cell, at chemical potentials midway between those of the film's equilibria with its two neighbouring solids. In rev-vdW-DF2's tests of this slab with Cl, CO and an adatom, a finer k-mesh than the energies' moved an energy of adsorption by up to 0.02 eV (1.2%), a wider cell (where the site was the same) by 0.01 eV (1.1%), and more held layers by 0.04 eV (2.9%), where the percentages are of those energies' mean size.", "method": "Plane-wave PAW DFT. rev-vdW-DF2 made the structures and vibrations, from starts that learned potentials proposed, and r²SCAN+rVV10, optB88-vdW and RPBE are single points on those structures. optB88-vdW is close kin to rev-vdW-DF2, so their agreement shows little, and RPBE has no dispersion, so it binds large fragments too weakly. A star marks what is adsorbed. Each fragment is alone in its cell on a clean face, where a film that grows is crowded and rough. Energies are electronic, with no zero-point energy unless they say so. The slab is Al32Ni32, with its lowest 32 atoms held, in a cell of 0.94 nm² by 22.5 Å, with a dipole correction. Its k-mesh is 2×2 shifted for structures and 3×3 for energies, which are extrapolated from a Gaussian smearing of 0.2 eV. Each energy had a search for lower electronic states. rev-vdW-DF2's also tested for a magnet, and the other methods have spin only where it found one. Free molecules and solids were relaxed in rev-vdW-DF2 too, in cells and meshes of their own, and each method has one cutoff for them and the slab. Atoms count as bonded within 1.22 times the sum of their covalent radii plus 0.1 Å, and hollows of different stacking aren't told apart. Wavenumbers are with the slab held still, so by the reduced mass the stretch of a bond to one of its atoms is too low, by up to about half where that atom is much the lighter.", "search": "The learned potential PET-MAD relaxed 112 starts, which were made by docking it at random sites. It then tried 64 changes to the lowest. Another learned potential relaxed 144 more starts. DFT relaxed 2 of the proposed structures.", "known_errors": ["Against 9 binding energies of H, O and small molecules on Ru, Rh and Ir, derived from measurements, the mean absolute error was 0.33 eV (29% of the mean size) in rev-vdW-DF2, 0.49 (43%) in r²SCAN+rVV10, 0.33 (29%) in optB88-vdW and 0.29 (25%) in RPBE. In rev-vdW-DF2, all of them were too strong. RPBE's error is mostly that of NH₃ and two alkanes, which it binds too weakly or not at all. In rev-vdW-DF2, 7 differences between them of over 0.2 eV (0.61 on average) were 25% off, and 100% had the right sign. So rev-vdW-DF2 missed our pass mark (0.2 eV and 25%, with differences under 50% off and 85% right in sign). Trends between faces are barely tested. No measured case had a halogen, a precursor or a large ligand, or was on Mo or a compound.", "A random 75 early fragments were searched again, about three times as hard and from another seed. In rev-vdW-DF2 that found a state over 0.1 eV lower (3% of a mean formation energy) in 6 of them, by at most 0.8 eV. The larger ones among them had had about 50 to 65 starts on PET-MAD, where later ones have 112."], "first_starts_that_became_something_else_on_PET-MAD": {"PF* + F*": 17, "2 F* + P*": 10}, "formation_energy_eV": {"reaction": "2 HF(g) + PH3(g) → PF2* + 2.5 H2(g)", "rev-vdW-DF2": -1.59, "r²SCAN+rVV10": -1.86, "optB88-vdW": -1.61, "RPBE": -0.84, "range": "1.02 eV, 69% of their mean size (0.27 eV without RPBE)", "signs": "agree"}, "in_rev-vdW-DF2": {"bonded": "P to 2 Al and 2 Ni", "bonds_to_the_slab_Å": {"P2–Ni(s)": [2.15, 2.15], "P2–Al(s)": [2.74, 2.74]}, "own_bonds_Å": {"F1–P2": 1.62, "P2–F3": 1.62}, "bader_charge_e": -0.47, "bader_charges_e": {"F1": -0.8, "P2": 1.13, "F3": -0.8}, "work_function_eV": {"clean": 4.89, "with_it": 5.21}, "d_band_centre_of_the_bonded_atoms_when_clean_eV": -1.53, "largest_move_of_a_slab_atom_Å": 0.17, "wavenumbers_cm-1": "65 109 113 176 210 297 392 718 750", "poses_and_their_eV_above_it_on_the_structures_mesh": [["P to 2 Al and 2 Ni", 0.0], ["P to 1 Al and 1 Ni", 0.27]], "structure_Å": "F1 0.00 0.00 2.70; P2 -0.96 0.68 1.59; F3 -1.92 1.36 2.70; Al(s) 0.81 -0.57 -0.09; Al(s) -2.73 1.93 -0.09; Ni(s) -1.78 -0.48 -0.02; Ni(s) -0.14 1.84 -0.02"}, "run_times": ["a search for a fragment's poses with the learned potential PET-MAD (67 atoms): 566 s on 16 vCPUs (AMD EPYC).", "relaxations with a learned potential, and not DFT (67 atoms): 15 s on one shared H100.", "rev-vdW-DF2 relaxation of a slab, 3 runs (64 to 67 atoms): 23 to 54 s each on 16 vCPUs (AMD EPYC).", "rev-vdW-DF2 single point on a slab, with a search for lower electronic states, 3 runs (64 to 67 atoms): 11 to 177 s each on 16 vCPUs (AMD EPYC).", "r²SCAN+rVV10 single point on a slab, with a search for lower electronic states, 2 runs (64 to 67 atoms): 71 to 89 s each on 16 vCPUs (AMD EPYC).", "optB88-vdW single point on a slab, with a search for lower electronic states, 2 runs (64 to 67 atoms): 18 to 38 s each on 16 vCPUs (AMD EPYC).", "RPBE single point on a slab, with a search for lower electronic states, 2 runs (64 to 67 atoms): 17 to 32 s each on 16 vCPUs (AMD EPYC).", "rev-vdW-DF2 force constants of an adsorbate by finite differences in the DFT code (67 atoms): 194 s on 16 vCPUs (AMD EPYC)."]}